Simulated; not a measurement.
{"formula": "Al2BiSb", "space_group": "I-42d", "property": "point defect", "of": {"defect": "Fe on Al's site"}, "method": {"name": "HSE06 supercell at one k-point, with the atoms held where r²SCAN+rVV10 left them after a search in PBEsol, and corrected for its size", "program": "VASP 6.6.1, with our DFT code for the band gap and the permittivities, and pydefect 0.10.1 for the correction", "known_error": "Twelve levels of V to Ni in five semiconductors, none an oxide or halide, lay 0.2 eV too near the valence band on average and up to 0.75."}, "notes": ["Charges from +1 to −3 were calculated, in a supercell of 48 atoms whose images lie 11.7 Å apart. There, at one mean-value k-point, away from Γ, VASP relaxed 23 defect structures with PBEsol, and then, with r²SCAN+rVV10, the best at each charge that the defect held. A relaxation stops, often at its first step in the second functional, once it is predicted to gain under 4 meV more in the first or 8 meV in the second, and that gain is counted. One that runs out of steps may have up to 50 meV left. The size correction (after Kumagai and Oba) uses a static permittivity of 13.4.", "Where Fe has a partly filled d or f shell, its levels are less sure, since its structures and spins come from semilocal functionals, and a hybrid too can misplace such a shell.", "Only the nearest neighbours are listed, so longer bonds may be left out.", "The remaining notes are on the crystal's structure and ground state.", "The ground state's two gaps alone don't show whether spin–orbit coupling has inverted the bands.", "Without spin–orbit coupling, the gap in r²SCAN+rVV10 of a compound of Pb, Bi or Po can be far wider than the real one, as it is in PbTe and Bi₂Te₃.", "With spin–orbit coupling a gap in r²SCAN+rVV10 is usually too narrow, unless the bands are inverted, so it needn't be nearer the real one than the gap without."], "structure": {"cell": {"a": 6.247, "c": 12.489}, "sites": [["Al", "8d", 0.2591, 0.25, 0.125], ["Bi", "4a", 0, 0, 0], ["Sb", "4b", 0, 0, 0.5]], "relaxed_in": "r²SCAN+rVV10", "starting_structure": "a calculated one from the Alexandria database"}, "values": {"host_band_gap_eV": 1.26, "stable_charges": [0, -1], "transition_levels": [{"charges": "0/-1", "above_valence_band_eV": 0.23, "below_conduction_band_eV": 1.03}]}, "ground_state": {"method": "r²SCAN+rVV10", "program": "our DFT code", "energy_above_hull_meV_per_atom": 14, "magnetic_order": "none"}, "notes_on_the_results": {"notes": ["VASP then ran HSE06 on three of the defect's structures and on the perfect cell, with the atoms held. Those are the states that were stable in r²SCAN or might become so, with any other spin that lay lowest in PBEsol but that neither of the two could hold, and the hybrid hasn't tested any other charge. The valence-band top is the perfect cell's highest level, moved by r²SCAN's step from its k-point to the true top, and the gap of 1.3 eV is HSE06's by our DFT code. These values leave out spin–orbit coupling, which narrows the ground state's gap by 0.39 eV.", "As the Fermi level rises through the gap, the defect's charge goes from 0 to −1. (0/−1) lies 0.23 eV above the valence-band top and 1.03 eV below the conduction-band bottom. No positive state was found to be stable in the gap.", "Counting from the valence-band top, the study from r²SCAN+rVV10's energies, in the same gap, has (0/−1) at 0.58 eV.", "At a charge of −1, with four unpaired electrons and 96% of the atoms' spin on one Fe, it has 2 Sb at 2.60 Å and 2 Bi at 2.68 Å, where Al had 2 Sb at 2.67 Å and 2 Bi at 2.74 Å. At a charge of 0, with five unpaired electrons and 85% of the atoms' spin on one Fe, it has 2 Sb at 2.61 Å and 2 Bi at 2.69 Å, where Al had 2 Sb at 2.67 Å and 2 Bi at 2.74 Å."]}, "run_times": {"this_property": ["Our DFT code, r²SCAN single point, 2 runs (8 atoms): 5 s (36 k-points) and 8 s (147 k-points) on 4 vCPUs (AMD EPYC).", "Our DFT code, r²SCAN single point with band energies, 2 runs (8 atoms, 36 k-points): 6 s (bands at 14 k-points) and 10 s (bands at 49 k-points) on 4 vCPUs (AMD EPYC).", "Our DFT code, HSE06 single point with band energies (8 atoms, 75 k-points, bands at 3 k-points): 60 s on 16 vCPUs (AMD EPYC).", "Our DFT code, r²SCAN single point with band energies (8 atoms, 75 k-points, bands at 4 k-points): 6 s on 4 vCPUs (AMD EPYC).", "Our DFT code, r²SCAN DFPT Γ-point phonons, permittivity and Born charges with their ground state (8 atoms, 5×5×5 k-mesh, 9×9×9 k-mesh for the density and further k-points of its own for the field's response): 75 s on 16 vCPUs (AMD EPYC).", "pydefect, finite-size charge corrections, 25 runs: 2 to 4 s each on 4 vCPUs, summing to 57 s.", "Its runs, timed or not, include those on the perfect crystal, and the semilocal search for the defect's structures."]}}